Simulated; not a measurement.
{"formula": "LuV0.75Co0.25O3", "space_group": "Pnma", "property": "random alloy", "of": {"alloy": "LuV1-xCoxO3", "x": 0.25}, "method": {"name": "r²SCAN+U (U = 1 eV on V and 2.3 eV on Co) on a special quasirandom cell of 80 atoms, at 0 K and without the entropy of mixing; the gap is HSE06's without spin–orbit coupling, from that cell's highest filled level to its lowest empty one", "program": "The DFT code, and icet 4.0 for the arrangement", "known_error": "In our tests on 44 magnetic insulators of 3d metals, HSE06 missed the measured gap, mostly an edge of absorption, by 0.7 eV on average, and was usually too wide."}, "notes": ["The gap is that of one small arrangement, whose outermost levels may lie on a few atoms, so it can differ in a larger cell.", "In our tests two codes' mixing energies differed by up to 1.3 meV per atom, which here would be 0.03 eV in the interaction parameter.", "HSE06 can hold up the moments of an open d shell, and open a false gap in a compound that is really a metal, or make a real gap far too wide.", "r²SCAN+U can choose the wrong magnetic order for an end member, or give one to a crystal that really has none.", "The cell holds only 4 Co atoms, so it is a rough stand-in for a random alloy.", "The distances are means over each shared site's 6 nearest atoms.", "The formation energy is relative to hcp Lu (ferromagnetic in r²SCAN, unlike the real metal; the moments lower that metal by about 25 meV per Lu atom), V's fitted energy, Co's fitted energy and O₂'s fitted energy."], "caution": "Some of these results are doubtful; see the notes after them.", "values": {"band_gap_eV": 1.7, "mixing_energy_meV_per_atom": -27.1, "interaction_parameter_eV_per_shared_site": -0.724, "formation_energy_eV_per_atom": -3.11, "net_spin_moment_μB_per_atom": 0.37, "mean_sizes_of_spin_moments_in_atomic_spheres_μB": {"V": 1.28, "Co": 2.15}, "density_g_per_cm3": 8.43, "volume_Å3_per_atom": 10.86, "volume_above_vegards_law_percent": 1.6, "mean_nearest_neighbour_distances_Å": {"V–O": 1.99, "Co–O": 2.07}}, "structure": {"cell": {"a": 5.59, "b": 7.503, "c": 5.182}, "sites": [["Lu", "4c", 0.0749, 0.25, 0.4771], [{"V": 0.75, "Co": 0.25}, "4a", 0, 0, 0], ["O", "4c", 0.4523, 0.25, 0.6239], ["O", "8d", 0.1911, 0.5621, 0.6878]], "relaxed_in": "r²SCAN+U", "starting_structure": "one between the relaxed LuVO3 and LuCoO3, both begun in the structure of LuVO3, which is a calculated one from the Materials Project"}, "ground_state": {"method": "r²SCAN+U", "program": "dft", "energy_above_hull_meV_per_atom": 34}, "notes_on_the_results": {"notes": ["Among measured and predicted phases the hull is of LuVO4 (I4_1/amd), LuVO3 (Pnma), Lu2O3 (Ia-3) and Co, and lies 61 meV per atom below the end members in this structure, from which the mixing energy is taken.", "The cell's spins were started in the ferromagnetic order that was found for LuVO3, with its ions' orbitals filled as in the end members. No other start was tried, so a lower state may exist, and a real alloy's spins may be disordered. The mixing energy is taken from each end member's own lowest state, which for LuCoO3 has no moments.", "The structure is the supercell's average, in LuVO3's symmetry, and the atoms lie up to 0.18 Å from its sites. A learned potential took the relaxation's first steps, and DFT finished it.", "The lowest calculated mixture of competing phases rests on the fitted energy of Co, with which that metal's compounds are usually off by 0.1 eV for each of its atoms, and seldom by over 0.3. Alloys and other metal-rich compounds of Co are left out in r²SCAN+U, and one of them might lower the mixture."]}, "run_times": {"this_property": ["r²SCAN+U single point, 14 runs (20 atoms): from 8 s (24 k-points, spin-polarised, light settings) to 52 s (180 k-points, spin-polarised) on 4 vCPUs, summing to 6.1 min.", "r²SCAN+U single point, 17 runs (spin-polarised): from 15 s (20 atoms, 54 k-points, light settings) to 63 s (40 atoms, 96 k-points) on 16 vCPUs (AMD EPYC), summing to 8.3 min.", "r²SCAN+U search for the lowest filling of the orbitals, 4 runs (20 atoms, 18 k-points, spin-polarised, light settings): 2.2 to 28 min each on 4 vCPUs (Intel Xeon), summing to 60 min.", "r²SCAN+U relaxation (20 atoms, 90 k-points, spin-polarised, 9 steps): 2.0 min on 4 vCPUs (AMD EPYC 9R45).", "r²SCAN+U relaxation, 2 runs (spin-polarised, 4 steps): 45 s (20 atoms, 192 k-points) and 65 s (40 atoms, 3×3×3 k-mesh) on 16 vCPUs (AMD EPYC).", "r²SCAN+U single point with band energies, 3 runs (20 atoms, 192 k-points, spin-polarised): from 30 s (bands at 7 k-points) to 2.5 min (bands at 74 k-points) on 4 vCPUs, summing to 4.3 min.", "The learned potential PET-OMat, first guess at the structure, which DFT may not use (20 atoms): 9 s on 4 vCPUs (AMD EPYC).", "r²SCAN+U single point, 10 runs (20 atoms): from 19 s (54 k-points, light settings) to 2.1 min (54 k-points, spin-polarised) on 4 vCPUs (Intel Xeon), summing to 11 min.", "r²SCAN+U single point, 10 runs (spin-polarised): from 10 s (20 atoms, 120 k-points, light settings) to 21 min (80 atoms, 48 k-points) on 16 vCPUs, summing to 28 min.", "r²SCAN+U relaxation, 7 runs: from 35 s (20 atoms, 200 k-points, 5 steps) to 30 min (80 atoms, 48 k-points, spin-polarised, 7 steps) on 16 vCPUs, summing to 66 min.", "r²SCAN+U single point with band energies, 5 runs: from 13 s (20 atoms, 200 k-points, bands at 53 k-points) to 44 min (80 atoms, 48 k-points, bands at 36 k-points, spin-polarised) on 16 vCPUs, summing to 1.7 h.", "r²SCAN+U single point with band energies (20 atoms, 200 k-points, bands at 7 k-points): 62 s on 4 vCPUs (Intel Xeon).", "The learned potential PET-OMat, relaxations of the shaken end members, with the choice of their supercell (80 atoms): 39 s on 4 vCPUs (AMD EPYC).", "icet and the learned potential PET-OMat, search for a special quasirandom structure, and its relaxation to start DFT from (80 atoms): 47 s on 4 vCPUs (AMD EPYC).", "r²SCAN+U relaxation, unconverged (80 atoms, 3×3×3 k-mesh, spin-polarised, 6 steps): 22 min on 16 vCPUs (Intel Xeon).", "HSE06 single point with band energies, 2 runs (80 atoms, 8 k-points, bands at 1 k-point, spin-polarised): 14 to 15 min each on 32 vCPUs (Intel Xeon).", "PBEsol+U single point, 2 runs (80 atoms, 4 k-points, spin-polarised): 59 s to 2.0 min each on 16 vCPUs (Intel Xeon).", "PBEsol+U search for the lowest filling of the orbitals (80 atoms, 4 k-points, spin-polarised, light settings): 45 min on 16 vCPUs (Intel Xeon).", "Together these used 95 vCPU-hours.", "Its runs, timed or not, include those on its pure end members."]}}